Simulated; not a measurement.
{"formula": "Zr3SnO8", "space_group": "I-42m", "property": "refractive index and optical absorption", "method": {"name": "r²SCAN by independent particles, moved to HSE06's gap, without excitons, local fields, phonons or spin–orbit coupling", "program": "dft", "known_error": "In our tests on 54 crystals with direct gaps over 1.2 eV, it missed the refractive index measured below the gap by 3% on average, while Abbe numbers were about a quarter too high, and absorption near the edge was often only half the measured."}, "notes": ["The remaining notes are on the crystal's structure and ground state.", "The gap in r²SCAN is typically 20 to 30% too narrow, by our tests."], "values": {"refractive_index_at_long_wavelengths": 2.13, "electronic_permittivity": 4.52, "refractive_index_at_589_nm": 2.17, "refractive_index_at_589_nm_by_polarisation": {"across c": 2.2, "along c": 2.11}, "birefringence_at_long_wavelengths": 0.084, "birefringence_at_589_nm": 0.091, "abbe_number": 38, "onset_of_direct_absorption_at_1_per_μm_eV": 5.63, "onset_above_band_gap_eV": 0.13, "onset_of_direct_absorption_at_10_per_μm_eV": 5.78, "direct_absorption_at_589_nm_per_μm": 0, "efficiency_of_an_ideal_solar_cell_0.5_μm_thick_by_direct_absorption_percent": 0.0}, "structure": {"cell": {"a": 5.094, "c": 10.541}, "sites": [["Zr", "2a", 0, 0, 0], ["Zr", "4d", 0, 0.5, 0.25], ["Sn", "2b", 0, 0, 0.5], ["O", "8i", 0.2197, 0.2197, 0.1557], ["O", "8i", 0.2358, 0.2358, 0.4041]], "relaxed_in": "r²SCAN", "starting_structure": "a calculated one from the Alexandria database"}, "ground_state": {"method": "r²SCAN", "program": "dft", "energy_above_hull_meV_per_atom": 54, "magnetic_order": "none"}, "notes_on_the_results": {"notes": ["Every transition is moved up by 1.06 eV, which makes the least direct gap 5.60 eV, as in HSE06. The band gap in HSE06 is 5.50 eV, and without phonons nothing is absorbed between the two.", "The transition across r²SCAN's least direct gap, at Γ, is allowed: its Kane energy 2|p|²/m is 1.28 eV, as a mean over polarisations (0.00 across c and 3.8 along c). Another strong transition lies only 0.08 eV higher, and isn't counted.", "The polarisations' onsets lie close together: their spread, from where one reaches 1 per μm to where all do, is 0.07 eV.", "Up to 13 eV, the mean ε₂, smoothed, has peaks of 5.7 at 7.4 eV and 7.9 at 9.3 eV.", "The onsets share the error of HSE06's gap. In our tests on crystals other than halides to which it gave 4 to 6 eV, HSE06 missed 14 measured band gaps by 0.4 eV on average, nearly always too narrow, and 28 edges of absorption by as much, either way."]}, "run_times": {"this_property": ["HSE06 single point with band energies (12 atoms, 75 k-points, bands at 7 k-points): 20 s on 16 vCPUs (AMD EPYC).", "r²SCAN single point with independent-particle optics, 2 runs (12 atoms, 128 k-points): 14 s (1 k-point for the optics, 37 empty bands) and 2.1 min (48 empty bands) on 4 vCPUs (AMD EPYC).", "Together these used 15 vCPU-minutes."]}}